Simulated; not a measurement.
{"formula": "La6RhAg2C", "space_group": "P2_1/c", "property": "relaxed structure and formation energy", "method": {"name": "r²SCAN", "program": "dft", "known_error": "On alloys and other crystals with few anions or none in our tests, it missed measured formation enthalpies by 0.05 eV per atom and volumes by 1.5% on average. Its competing phases and elements may have used any of our builds. Put on one zero, their energies agreed within 0.13 meV per atom in nine of ten, but about one magnetic run in fifty ended in another state."}, "notes": ["A learned potential took the relaxation's first steps, and DFT finished it. No distortion of lower symmetry was looked for, except any that an order of spins or orbitals brings, so the crystal may be unstable against one.", "The hull is built from a list of measured and predicted phases of these elements, in the same method. Most of those were relaxed by a learned potential and then loosely by DFT, which in a few left the potential's cell as it was.", "In our tests the cohesive energies of 22 transition metals missed by 0.4 eV per atom on average, and a compound carries its elements' errors in proportion.", "The states at the Fermi level are averaged over about 0.1 eV.", "A label such as La1 counts that element's sites, in the structure's order.", "Our list of phases has no other structure of this formula, so none was compared."], "values": {"formation_energy_eV_per_atom": -0.312, "energy_above_hull_meV_per_atom": 50, "cohesive_energy_eV_per_atom": 4.55, "band_gap_eV": 0.0, "states_at_fermi_level_per_eV_per_atom": 0.98, "unenhanced_sommerfeld_coefficient_mJ_per_K2_per_mol_of_atoms": 2.32, "density_g_per_cm3": 6.61, "volume_Å3_per_atom": 29.23, "magnetic_order": "none", "dimensions_of_bonding": 3, "is_polar": false, "nearest_neighbours_Å": {"La–C": 2.64, "La–Rh": 2.87, "La–Ag": 3.17}, "neighbours": {"La1": "1 C at 2.64 Å, 1 Rh at 2.89 Å, 3 Ag (1 at 3.17, 1 at 3.24 and 1 at 3.75 Å) and 10 La at 3.67 to 4.21 Å", "La2": "1 C at 2.65 Å, 1 Rh at 2.87 Å, 3 Ag (1 at 3.18, 1 at 3.39 and 1 at 3.67 Å) and 10 La at 3.67 to 4.17 Å", "La3": "1 C at 2.65 Å, 1 Rh at 2.89 Å, 2 Ag at 3.19 and 3.21 Å and 4 La at 3.68 to 3.79 Å", "Rh": "6 La (2 at 2.87 and 4 at 2.89 Å) [octahedron]", "Ag": "8 La at 3.17 to 3.75 Å", "C": "6 La (2 at 2.64 and 4 at 2.65 Å) [CLa₆ octahedron]"}, "lowest_mixture_of_other_formulas": [{"formula": "La7Rh3", "space_group": "P6_3mc", "share_of_atoms": 0.333, "formation_energy_eV_per_atom": -0.572, "structure_is_from": "the Materials Project"}, {"formula": "La5Ag2C2", "space_group": "Pbam", "share_of_atoms": 0.3, "formation_energy_eV_per_atom": -0.259, "structure_is_by_analogy": true}, {"formula": "LaAg", "space_group": "Pnma", "share_of_atoms": 0.267, "formation_energy_eV_per_atom": -0.268, "structure_is_by_analogy": true}, {"formula": "La2C", "space_group": "R-3m", "share_of_atoms": 0.1, "formation_energy_eV_per_atom": -0.223, "structure_is_by_analogy": true}], "energy_above_that_mixture_meV_per_atom": 50}, "structure": {"cell": {"a": 7.149, "b": 7.717, "c": 12.672, "beta": 123.23}, "sites": [["La", "4e", 0.1453, 0.1841, 0.4434], ["La", "4e", 0.2759, 0.7051, 0.448], ["La", "4e", 0.3703, 0.0232, 0.2607], ["Rh", "2a", 0, 0, 0], ["Ag", "4e", 0.2116, 0.0853, 0.7523], ["C", "2d", 0.5, 0, 0.5]], "relaxed_in": "r²SCAN", "before_relaxation": {"source": "a calculated one from the Alexandria database", "space_group": "P2_1/c", "cell": {"a": 7.069, "b": 7.812, "c": 12.625, "beta": 122.76}, "sites": [["La", "4e", 0.1429, 0.1797, 0.4465], ["La", "4e", 0.2831, 0.7051, 0.4489], ["La", "4e", 0.3714, 0.0245, 0.2614], ["Rh", "2a", 0, 0, 0], ["Ag", "4e", 0.2052, 0.0908, 0.7528], ["C", "2d", 0.5, 0, 0.5]]}}, "notes_on_the_results": {"notes": ["The formation energy is relative to double hcp La, fcc Rh, fcc Ag and graphite.", "No lower state came from starting with parallel or opposed spins."]}, "run_times": {"relaxation_and_ground_state": ["The learned potential PET-MAD, first guess at the structure, which DFT may not use (20 atoms): 14 s on 4 vCPUs (Intel Xeon).", "r²SCAN single point, 22 runs (20 atoms): from 19 s (60 k-points, light settings) to 3.1 min (60 k-points, spin-polarised, light settings) on 16 vCPUs (Intel Xeon), summing to 31 min.", "r²SCAN relaxation (20 atoms, 72 k-points, 6 steps): 87 s on 16 vCPUs (Intel Xeon).", "r²SCAN single point with band energies (20 atoms, 90 k-points, bands at 144 k-points): 73 s on 16 vCPUs (Intel Xeon).", "Together these used 8.9 vCPU-hours."]}}